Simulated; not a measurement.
{"formula": "CsAgScCl5", "space_group": "C2/c", "property": "electric field gradients and quadrupole couplings", "method": {"name": "r²SCAN+rVV10", "program": "dft", "known_error": "In our tests on 74 crystals, 83 quadrupole couplings of various elements lay typically 10% from the measured ones, and within 25% four times in five, though small ones can be far off."}, "notes": ["The gradients are for atoms at rest. Vzz is the tensor's principal value of largest size. A coupling is the size of eQVzz/h, for the isotope's tabulated quadrupole moment Q (Stone, IAEA, INDC(NDS)-0833, 2021). A site's number counts its element's sites in the structure's order.", "The remaining notes are on the crystal's structure and ground state.", "r²SCAN+rVV10 puts Cu's and Ag's filled d levels too high, so such a compound's gap is typically 1 to 2 eV too narrow, and can close."], "caution": "Some of these results are doubtful; see the notes after them.", "values": {"sites": {"Cs": {"Vzz_1e21_V_per_m2": -5.93, "asymmetry": 0.72, "isotope": "133Cs", "quadrupole_coupling_size_MHz": 0.492, "highest_NQR_line_MHz": 0.1}, "Ag": {"Vzz_1e21_V_per_m2": 5.41, "asymmetry": 0.6}, "Sc": {"Vzz_1e21_V_per_m2": 1.68, "asymmetry": 0.87, "isotope": "45Sc", "quadrupole_coupling_size_MHz": 8.92, "highest_NQR_line_MHz": 1.76}, "Cl1": {"Vzz_1e21_V_per_m2": 8.22, "asymmetry": 0.2, "Vzz_axis": "along c", "isotope": "35Cl", "quadrupole_coupling_size_MHz": 16.2, "highest_NQR_line_MHz": 8.18}, "Cl2": {"Vzz_1e21_V_per_m2": 8.04, "asymmetry": 0.24, "Vzz_axis": "at 22° to its shortest bond (to Sc)", "isotope": "35Cl", "quadrupole_coupling_size_MHz": 15.9, "highest_NQR_line_MHz": 8.01}, "Cl3": {"Vzz_1e21_V_per_m2": 8.4, "asymmetry": 0.51, "Vzz_axis": "at 27° to its shortest bond (to Sc)", "isotope": "35Cl", "quadrupole_coupling_size_MHz": 16.6, "highest_NQR_line_MHz": 8.65}}}, "structure": {"cell": {"a": 8.25, "b": 12.062, "c": 9.549, "beta": 105.05}, "sites": [["Cs", "4e", 0, 0.3453, 0.25], ["Ag", "4e", 0, 0.6707, 0.25], ["Sc", "4a", 0, 0, 0], ["Cl", "4e", 0, 0.0612, 0.25], ["Cl", "8f", 0.0921, 0.1892, 0.5801], ["Cl", "8f", 0.2019, 0.4372, 0.9584]], "relaxed_in": "r²SCAN+rVV10", "starting_structure": "a calculated one from the Alexandria database"}, "ground_state": {"method": "r²SCAN+rVV10", "program": "dft", "energy_above_hull_meV_per_atom": 58, "magnetic_order": "none"}, "notes_on_the_results": {"notes": ["By Löwdin's projections, Cl1's p orbital along the axis of Vzz holds 1.74 electrons, and the two across it 1.87 each on average; Cl2's p orbital along the axis of Vzz holds 1.77 electrons, and the two across it 1.86 each on average; Cl3's p orbital along the axis of Vzz holds 1.77 electrons, and the two across it 1.87 each on average. These counts move charge from anions to cations, so they compare only between sites with like neighbours, and to about 0.03 electron. In our tests an imbalance of under 0.2 electron followed the gradient poorly.", "Where the asymmetry is near 1, Vzz's sign and axis say little."]}, "run_times": {"this_property": ["r²SCAN+rVV10 single point with electric field gradients (16 atoms, 100 k-points): 15 s on 16 vCPUs (Intel Xeon).", "r²SCAN+rVV10 single point (16 atoms, 100 k-points): 17 s on 16 vCPUs (Intel Xeon).", "Together these used 8.5 vCPU-minutes."]}}